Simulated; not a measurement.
{"fragment": "Mo(PF3)3", "formula": "MoP3F9", "face": "hexagonal MoSi₂(10-11)", "about": "Part of a network of reactions for the thermal atomic layer deposition of MoSi2 on itself. The slab was cut from the crystal at rev-vdW-DF2's lattice (a = 4.612, c = 6.600 Å), and is 6.8 Å thick, with its lowest 45% of atoms held and Si outermost. In rev-vdW-DF2 it had the lowest surface energy, by only 0.7%, of 24 endings of 6 low-index faces that aren't polar, each in its smallest cell, at chemical potentials midway between those of the film's equilibria with its two neighbouring solids. In rev-vdW-DF2's tests of this slab with Cl, CO and an adatom, a finer k-mesh than the energies' moved an energy of adsorption by up to 0.02 eV (1.5%), a wider cell (where the site was the same) by 0.02 eV (1.3%), and more held layers by 0.03 eV (2.0%), where the percentages are of those energies' mean size. The solid MoSi2 of a cycle's reactions is the usual form, against which this one's static energy is +0.028 eV an atom in rev-vdW-DF2. The film is taken to be this form of the crystal, though it may grow in another, or be amorphous.", "method": "Plane-wave PAW DFT. rev-vdW-DF2 made the structures and vibrations, from starts that learned potentials proposed, and r²SCAN+rVV10, optB88-vdW and RPBE are single points on those structures. optB88-vdW is close kin to rev-vdW-DF2, so their agreement shows little, and RPBE has no dispersion, so it binds large fragments too weakly. A star marks what is adsorbed. Each fragment is alone in its cell on a clean face, where a film that grows is crowded and rough. Energies are electronic, with no zero-point energy unless they say so. The slab is Mo30Si70, with its lowest 45 atoms held, in a cell of 1.78 nm² by 25 Å, with a dipole correction. Its k-mesh is 2×2 shifted for structures and 2×2 shifted for energies, which are extrapolated from a Gaussian smearing of 0.2 eV. Each energy had a search for lower electronic states. rev-vdW-DF2's also tested for a magnet, and the other methods have spin only where it found one. Free molecules and solids were relaxed in rev-vdW-DF2 too, in cells and meshes of their own, and each method has one cutoff for them and the slab. Atoms count as bonded within 1.22 times the sum of their covalent radii plus 0.1 Å, and hollows of different stacking aren't told apart. Wavenumbers are with the slab held still, so by the reduced mass the stretch of a bond to one of its atoms is too low, by up to about half where that atom is much the lighter.", "search": "The learned potential PET-MAD relaxed 112 starts, which were made by docking it at random sites. It then tried 96 changes to the lowest. Another learned potential relaxed 144 more starts. DFT relaxed 4 of the proposed structures.", "known_errors": ["Against 9 binding energies of H, O and small molecules on Ru, Rh and Ir, derived from measurements, the mean absolute error was 0.33 eV (29% of the mean size) in rev-vdW-DF2, 0.49 (43%) in r²SCAN+rVV10, 0.33 (29%) in optB88-vdW and 0.29 (25%) in RPBE. In rev-vdW-DF2, all of them were too strong. RPBE's error is mostly that of NH₃ and two alkanes, which it binds too weakly or not at all. In rev-vdW-DF2, 7 differences between them of over 0.2 eV (0.61 on average) were 25% off, and 100% had the right sign. So rev-vdW-DF2 missed our pass mark (0.2 eV and 25%, with differences under 50% off and 85% right in sign). Trends between faces are barely tested. No measured case had a halogen, a precursor or a large ligand, or was on Mo or a compound.", "In all 26 whole reactions that were checked against tabulated enthalpies (of metal halides, carbonyls and RuO₄), all four methods put the way from the gaseous precursor to the film too far uphill, by a mean 1.6 to 1.9 eV a molecule (47% to 57% of the mean size). Their spread doesn't show this error, and how it's shared among the steps is unknown.", "A random 75 early fragments were searched again, about three times as hard and from another seed. In rev-vdW-DF2 that found a state over 0.1 eV lower (3% of a mean formation energy) in 6 of them, by at most 0.8 eV. The larger ones among them had had about 50 to 65 starts on PET-MAD, where later ones have 112."], "first_starts_that_became_something_else_on_PET-MAD": {"Mo(PF2)(PF3)2* + F*": 26, "Mo(PF2)2(PF3)* + 2 F*": 13, "Mo(PF2)2F(PF3)* + F*": 8, "Mo(PF2)F(PF3)2*": 6, "others": 22}, "formation_energy_eV": {"reaction": "Mo(solid) + 9 HF(g) + 3 PH3(g) → Mo(PF3)3* + 9 H2(g)", "rev-vdW-DF2": -7.36, "r²SCAN+rVV10": -8.22, "optB88-vdW": -7.84, "RPBE": -4.59, "range": "3.63 eV, 52% of their mean size (0.86 eV without RPBE)", "signs": "agree"}, "in_rev-vdW-DF2": {"bonded": "Mo to 1 Mo and 4 Si", "bonds_to_the_slab_Å": {"Mo1–Si(s)": [2.53, 2.62, 2.64, 2.66], "Mo1–Mo(s)": [3.14]}, "own_bonds_Å": {"Mo1–P3": 2.35, "F2–P3": 1.58, "P3–F4": 1.58, "P3–F5": 1.59, "Mo1–P7": 2.36, "F6–P7": 1.59, "P7–F8": 1.58, "P7–F9": 1.59, "Mo1–P11": 2.34, "F10–P11": 1.59, "P11–F12": 1.58, "P11–F13": 1.59}, "bader_charge_e": -0.14, "bader_charges_e": {"Mo1": 0.45, "F2": -0.79, "P3": 2.23, "F4": -0.8, "F5": -0.81, "F6": -0.81, "P7": 2.19, "F8": -0.79, "F9": -0.81, "F10": -0.8, "P11": 2.2, "F12": -0.79, "F13": -0.81}, "work_function_eV": {"clean": 5.08, "with_it": 5.5}, "d_band_centre_of_the_bonded_atoms_when_clean_eV": -0.27, "largest_move_of_a_slab_atom_Å": 0.16, "wavenumbers_cm-1": "28 29 38 44 49 51 75 85 87 102 124 130 185 192 194 200 208 214 281 289 300 348 353 357 363 369 374 475 481 490 769 778 783 789 791 795 807 816 848", "poses_and_their_eV_above_it_on_the_structures_mesh": [["Mo to 1 Mo and 4 Si", 0.0], ["Mo to 1 Mo and 4 Si", 0.05]], "structure_Å": "Mo1 0.00 0.00 1.15; F2 0.29 1.73 4.10; P3 1.00 1.43 2.72; F4 2.41 1.03 3.31; F5 1.37 2.94 2.39; F6 -2.96 -1.41 2.30; P7 -1.96 -0.19 2.45; F8 -1.79 -0.32 4.02; F9 -3.07 0.95 2.49; F10 -0.32 -2.96 2.82; P11 0.69 -1.76 2.53; F12 1.05 -1.47 4.05; F13 1.96 -2.65 2.22; Mo(s) -1.32 0.03 -1.69; Si(s) 0.90 1.29 -0.94; Si(s) 0.19 -1.93 -0.47; Si(s) 2.36 -0.46 0.03; Si(s) -1.40 1.95 0.05"}, "run_times": ["a search for a fragment's poses with the learned potential PET-MAD (113 atoms): 1,629 s on 16 vCPUs (Intel Xeon).", "relaxations with a learned potential, and not DFT (113 atoms): 25 s on one shared H100.", "rev-vdW-DF2 relaxation of a slab, 5 runs (100 to 113 atoms): 159 to 675 s each on 16 vCPUs (AMD EPYC, Intel Xeon).", "rev-vdW-DF2 single point on a slab, with a search for lower electronic states, 3 runs (100 to 113 atoms): 22 to 233 s each on 16 vCPUs (AMD EPYC, Intel Xeon).", "r²SCAN+rVV10 single point on a slab, with a search for lower electronic states, 2 runs (100 to 113 atoms): 117 to 347 s each on 16 vCPUs (AMD EPYC, Intel Xeon).", "optB88-vdW single point on a slab, with a search for lower electronic states, 2 runs (100 to 113 atoms): 34 to 81 s each on 16 vCPUs (AMD EPYC).", "RPBE single point on a slab, with a search for lower electronic states, 2 runs (100 to 113 atoms): 27 to 68 s each on 16 vCPUs (AMD EPYC, Intel Xeon).", "rev-vdW-DF2 force constants of an adsorbate by finite differences in the DFT code, 3 runs (113 atoms): 657 to 1,872 s each on 16 vCPUs (AMD EPYC, Intel Xeon)."]}